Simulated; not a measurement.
{"formula": "TaRuRhGa", "space_group": "I-4m2", "property": "electric field gradients and quadrupole couplings", "method": {"name": "r²SCAN", "program": "dft", "known_error": "In our tests on 74 crystals, 83 quadrupole couplings of various elements lay typically 10% from the measured ones, and within 25% four times in five, though small ones can be far off."}, "notes": ["The gradients are for atoms at rest. Vzz is the tensor's principal value of largest size. A coupling is the size of eQVzz/h, for the isotope's tabulated quadrupole moment Q (Stone, IAEA, INDC(NDS)-0833, 2021).", "Spin–orbit coupling is left out, which can move the gradients at and beside Ta. In our tests it moved some heavy elements' by next to nothing, and Bi's in Bi₂Se₃ by over half."], "caution": "Some of these results are doubtful; see the notes after them.", "structure": {"cell": {"a": 4.151, "c": 6.814}, "sites": [["Ta", "2a", 0, 0, 0], ["Ru", "2c", 0, 0.5, 0.25], ["Rh", "2d", 0, 0.5, 0.75], ["Ga", "2b", 0, 0, 0.5]], "relaxed_in": "r²SCAN", "starting_structure": "a calculated one from the Alexandria database"}, "values": {"sites": {"Ta": {"Vzz_1e21_V_per_m2": -2.48, "asymmetry": 0.0, "isotope": "181Ta", "quadrupole_coupling_size_MHz": 190, "highest_NQR_line_MHz": 40.8}, "Ru": {"Vzz_1e21_V_per_m2": 2.64, "asymmetry": 0.0, "isotope": "101Ru", "quadrupole_coupling_size_MHz": 29.3, "highest_NQR_line_MHz": 8.8}, "Rh": {"Vzz_1e21_V_per_m2": 2.12, "asymmetry": 0.0}, "Ga": {"Vzz_1e21_V_per_m2": 0.89, "asymmetry": 0.0, "Vzz_axis": "along c", "isotope": "69Ga", "quadrupole_coupling_size_MHz": 3.66, "highest_NQR_line_MHz": 1.83}}}, "ground_state": {"method": "r²SCAN", "program": "dft", "energy_above_hull_meV_per_atom": 55, "magnetic_order": "none"}, "notes_on_the_results": {"notes": ["By Löwdin's projections, Ga's p orbital along the axis of Vzz holds 0.84 electrons, and the two across it 0.83 each on average. These counts move charge from anions to cations, so they compare only between sites with like neighbours, and to about 0.03 electron. In our tests an imbalance of under 0.2 electron followed the gradient poorly.", "At Ta, Ru and Rh, a coarser mesh of k-points may change the gradient by up to a quarter, or by 0.04 × 10²¹ V/m² where it is small."]}, "run_times": {"this_property": ["r²SCAN single point with electric field gradients (4 atoms, 18,000 k-points): 28 s on 16 vCPUs (AMD EPYC).", "r²SCAN single point with electric field gradients (4 atoms, 6,400 k-points): 38 s on 4 vCPUs (AMD EPYC).", "r²SCAN single point (4 atoms, 3,888 k-points): 34 s on 4 vCPUs (AMD EPYC).", "Together these used 12 vCPU-minutes."]}}